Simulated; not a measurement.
{"fragment": "OH", "formula": "HO", "covered_by": "hfac*, 2 in the cell, or 1.3 a nm²", "abbreviations": {"hfac": "hexafluoroacetylacetonate, C5HO2F6"}, "face": "Rh(111)", "about": "Part of a network of reactions for the thermal atomic layer deposition of Rh on itself. The slab was cut from the crystal at rev-vdW-DF2's lattice (a = 3.811 Å), and is 6.6 Å thick, with its lowest 50% of atoms held. In rev-vdW-DF2's tests of this slab with Cl, CO and an adatom, a finer k-mesh than the energies' moved an energy of adsorption by up to 0.01 eV (0.6%), a wider cell (where the site was the same) by 0.04 eV (2.1%), and more held layers by 0.06 eV (3.0%), where the percentages are of those energies' mean size. The clean slab has no moment in rev-vdW-DF2, but r²SCAN+rVV10 has a magnetic state that is 3 meV an atom lower, which isn't used.", "method": "Plane-wave PAW DFT in our DFT code. rev-vdW-DF2 made the structures and vibrations, from starts that learned potentials proposed, and r²SCAN+rVV10, optB88-vdW and RPBE are single points on those structures. optB88-vdW is close kin to rev-vdW-DF2, so their agreement shows little. RPBE has no dispersion, so it binds large fragments too weakly, to the slab and to each other. A star marks what is adsorbed. Energies are electronic, with no zero-point energy unless they say so. PET-MAD ran with D3 dispersion. The slab is Rh100, with its lowest 50 atoms held, in a cell of 1.57 nm² by 25 Å, with a dipole correction. Its k-mesh is 2×2 shifted for structures and 3×3 for energies, which are extrapolated from a Gaussian smearing of 0.2 eV. Each energy had a search for lower electronic states. rev-vdW-DF2's also tested for a magnet, and the other methods have spin only where it found one. In a bond or a structure the slab's atoms are marked (s) and the layer's (l), and z is from the slab's highest atom under the layer alone. Atoms count as bonded within 1.22 times the sum of their covalent radii plus 0.1 Å, and hollows of different stacking aren't told apart. Wavenumbers are with the slab held still, so by the reduced mass the stretch of a bond to one of its atoms is too low, by up to about half where that atom is much the lighter. The layer is held still too, so the stretch of a heavy atom's bond to one of its light atoms can be several times too low. The layer's copies are spectators, and whatever the equation names is added to them. Every structure has that same count, which stay whole on the slab but are arranged anew, and its energy is taken against the layer alone, as its own search arranged it, which needn't be the lowest way. What is added can squeeze the spectators into the rest of a small cell, which can cost more than on a wide face at this coverage. Only a metal atom that is added, bare or in a complex, may bond to spectators, and not if one of its ligands is their like. Any other bond to one counts as another species, and so as another step. Whether such a layer would form, or last at a process's temperature, isn't tested here.", "the_layer_alone_in_rev-vdW-DF2": {"copies_by_their_bonds": {"C to 1 Rh (×3); O to 1 Rh; O to 2 Rh": 2}}, "known_errors": ["Against 9 binding energies of H, O and small molecules on Ru, Rh and Ir, derived from measurements, the mean absolute error was 0.33 eV (29% of the mean size) in rev-vdW-DF2, 0.49 (43%) in r²SCAN+rVV10, 0.33 (29%) in optB88-vdW and 0.29 (25%) in RPBE. In rev-vdW-DF2, all of them were too strong. RPBE's error is mostly that of NH₃ and two alkanes, which it binds too weakly or not at all. In rev-vdW-DF2, 7 differences between them of over 0.2 eV (0.61 on average) were 25% off, and 100% had the right sign. So rev-vdW-DF2 missed our pass mark (0.2 eV and 25%, with differences under 50% off and 85% right in sign). Trends between faces are barely tested. No measured case had a halogen, a precursor or a large ligand, or was on Mo or a compound.", "That check is of clean faces. Among spectators only two values were checked, water's binding among O on Ru and CO's barrier to burning among O on Rh (with 0.44 of a layer, against the measured 0.5), and the mean absolute error was 0.18 eV (20% of the mean size) in rev-vdW-DF2, 0.33 (37%) in r²SCAN+rVV10, 0.18 (21%) in optB88-vdW and 0.27 (30%) in RPBE. These are too few for a pass.", "A lower arrangement may exist. A fragment that is no step's reactant has seldom had such a start.", "Of 161 random states and tops on covered faces, a search twice as long from another seed found one lower by over 0.1 eV for 29 (18%), by 1.12 eV at most, and only a higher one for 25. It found one for 1 of the 2 that had none.", "In 14 random cases with no spin in the narrower cells, VASP's r²SCAN+rVV10 gave the saddles' heights over their two ends within 0.008 eV of this program's on average (1.0% of their mean size), and 0.04 eV at worst."], "search": "The learned potential PET-MAD relaxed 73 starts, and then 32 changes to the lowest. Some were set aside, as it bonded to a spectator (5 starts); a spectator broke up (2 starts). Another learned potential relaxed the lowest again. DFT relaxed 4 of the proposed structures.", "reaction": "H2O(g) → OH* + 0.5 H2(g)", "its_energy_eV": {"covered": {"rev-vdW-DF2": -0.19, "r²SCAN+rVV10": -0.31, "optB88-vdW": -0.23, "RPBE": 0.42, "range": "0.73 eV, 254% of their mean size (0.12 eV without RPBE)", "signs": "differ, but only by RPBE's"}, "clean": {"rev-vdW-DF2": -0.02, "r²SCAN+rVV10": -0.18, "optB88-vdW": -0.05, "RPBE": 0.53}}, "rise_from_the_clean_face_eV": {"rev-vdW-DF2": -0.17, "r²SCAN+rVV10": -0.13, "optB88-vdW": -0.18, "RPBE": -0.12, "range": "0.06 eV, 40% of their mean size (0.05 eV without RPBE)", "signs": "agree"}, "in_rev-vdW-DF2": {"bonded": "O to 2 Rh", "bonded_on_the_clean_face": "O to 3 Rh", "bonds_to_the_slab_Å": {"O1–Rh(s)": [2.09, 2.11]}, "own_bonds_Å": {"O1–H2": 0.99}, "bader_charge_e": -0.37, "bader_charges_e": {"O1": -0.97, "H2": 0.59}, "work_function_eV": {"the_layer_alone": 5.93, "with_it": 5.92}, "wavenumbers_cm-1": "224 245 423 811 858 3404", "to_the_nearest_spectators_Å": ["H2–O(l) 1.90", "O1–H(l) 2.62"], "structure_Å": "O1 0.00 0.00 1.45; H2 -0.73 0.48 1.91; Rh(s) 0.65 1.18 -0.18; Rh(s) -0.70 -1.13 -0.17; O(l) -2.34 1.48 1.78; H(l) 1.01 -2.24 2.37"}, "notes": ["Some of the clean face's values are from a cell of another width."], "run_times": ["a search for a fragment's layers with the learned potential PET-MAD (184 atoms): 4,902 s on 16 vCPUs (AMD EPYC).", "anneals by molecular dynamics, and relaxations with a learned potential, and not DFT (128 atoms): 99 s on one shared H100.", "relaxations with a learned potential, and not DFT, 2 runs (128 to 130 atoms): 1 to 2 s each on one shared H100.", "rev-vdW-DF2 relaxation of a slab in our DFT code, 8 runs (128 to 130 atoms): 164 to 571 s each on 16 vCPUs (AMD EPYC, Intel Xeon).", "rev-vdW-DF2 single point on a slab in our DFT code, with a search for lower electronic states, 5 runs (128 to 130 atoms): 104 to 4,282 s each on 16 vCPUs (AMD EPYC, Intel Xeon).", "a search for a fragment's poses with the learned potential PET-MAD (102 atoms): 119 s on 16 vCPUs (AMD EPYC).", "a search for a fragment's poses among spectators with the learned potential PET-MAD (130 atoms): 790 s on 16 vCPUs (Intel Xeon).", "r²SCAN+rVV10 single point on a slab in our DFT code, with a search for lower electronic states, 2 runs (128 to 130 atoms): 466 to 762 s each on 16 vCPUs (AMD EPYC, Intel Xeon).", "optB88-vdW single point on a slab in our DFT code, with a search for lower electronic states, 2 runs (128 to 130 atoms): 135 to 548 s each on 16 vCPUs (AMD EPYC, Intel Xeon).", "RPBE single point on a slab in our DFT code, with a search for lower electronic states, 2 runs (128 to 130 atoms): 91 to 117 s each on 16 vCPUs (AMD EPYC).", "rev-vdW-DF2 force constants of an adsorbate by finite differences in our DFT code (130 atoms): 461 s on 16 vCPUs (AMD EPYC)."]}